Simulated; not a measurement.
{"formula": "BiOS", "space_group": "I4/mmm", "property": "electronic permittivity and Born charges", "method": {"name": "HSE06 perturbation theory, with the ions held, on the structure from r²SCAN+rVV10", "program": "dft", "known_error": "In our tests of HSE06 on 19 crystals without moments, the electronic permittivity was typically 2% from the measured one, and at worst 35% too low."}, "notes": ["Those differ slightly, which adds to the error of any difference between the runs, and can by itself fail a check.", "The indices and the reflectance, at normal incidence, hold well below the gap and above the vibrations, and the polarisability is by Clausius and Mossotti's relation. A single permittivity is a mean over directions, and the single index and the reflectance follow from the mean electronic permittivity. The principal indices are listed lowest first, and the birefringence is their spread.", "Tensors have x along a and y in the plane of a and b, and a Born tensor is that of the atom at its site's listed position, with a row for each direction of the field.", "The structure's stability wasn't tested in HSE06.", "The values leave out spin–orbit coupling.", "The remaining notes are on the crystal's structure and ground state.", "Without spin–orbit coupling, the gap in r²SCAN+rVV10 of a compound of Pb, Bi or Po can be far wider than the real one, as it is in PbTe and Bi₂Te₃.", "With spin–orbit coupling a gap in r²SCAN+rVV10 is usually too narrow, so it needn't be nearer the real one than the gap without."], "caution": "Some of these results are doubtful; see the notes after them.", "structure": {"cell": {"a": 3.915, "c": 14.578}, "sites": [["Bi", "4e", 0, 0, 0.1629], ["O", "4d", 0, 0.5, 0.25], ["S", "4e", 0, 0, 0.4291]], "relaxed_in": "r²SCAN+rVV10", "starting_structure": "a calculated one from the Alexandria database"}, "values": {"electronic_permittivity": 8.11, "refractive_index": 2.85, "principal_refractive_indices": [2.741, 2.901, 2.901], "birefringence": 0.16, "reflectance_below_the_gap": 0.231, "electronic_polarisability_Å3_per_formula_unit": 9.38, "electronic_permittivity_tensor": [[8.41, 0, 0], [0, 8.41, 0], [0, 0, 7.51]], "born_charges_e": [{"site": "Bi", "mean": 5.48, "tensor": [[6.07, 0, 0], [0, 6.07, 0], [0, 0, 4.31]]}, {"site": "O", "mean": -3.63, "tensor": [[-3.78, 0, 0], [0, -3.78, 0], [0, 0, -3.34]]}, {"site": "S", "mean": -1.85, "tensor": [[-2.29, 0, 0], [0, -2.29, 0], [0, 0, -0.97]]}]}, "ground_state": {"method": "r²SCAN+rVV10", "program": "dft", "energy_above_hull_meV_per_atom": 81, "magnetic_order": "none"}, "notes_on_the_results": {"notes": ["The field's first k-mesh was too coarse, so HSE06's response is from a finer one.", "Where the gap without exact exchange is narrow or closed, as it is here, HSE06's electronic permittivity can be far off. In our test on PbS, as HSE06 relaxed it, it was 24% too low."]}, "run_times": {"this_property": ["HSE06 single point (6 atoms, 64 k-points): 8 s on 16 vCPUs (AMD EPYC).", "HSE06 DFPT permittivity and Born charges with their ground state (6 atoms, 64 k-points): 7.6 min on 16 vCPUs (AMD EPYC).", "HSE06 DFPT permittivity and Born charges with their ground state (6 atoms, 486 k-points, 600-point k-mesh for the field's response in a reduced basis, 2,592-point k-mesh for the sum of the electric susceptibility, 18-point k-mesh for the exact exchange in that response): 11 min on 32 vCPUs (AMD EPYC).", "r²SCAN DFPT permittivity and Born charges with their ground state (6 atoms, 64 k-points): 49 s on 4 vCPUs (AMD EPYC).", "r²SCAN DFPT permittivity and Born charges with their ground state (6 atoms, 243 k-points, 1,125-point k-mesh for the density and further k-points of its own for the field's response): 30 s on 16 vCPUs (AMD EPYC).", "Together these used 8.1 vCPU-hours."]}}